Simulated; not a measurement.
{"formula": "Rb2Te", "space_group": "P6_3/mmc", "property": "effective masses", "method": {"name": "r²SCAN+rVV10 without spin–orbit coupling or phonons, as the bare bands' conductivity masses, averaged over each edge's carriers at 300 K", "program": "The DFT code and BoltzTraP2 26.3.1", "known_error": "In our tests against HSE06 with spin–orbit coupling, r²SCAN's mean masses were 8% off for the electrons of 12 semiconductors and 13% off for the holes of nine, which were mostly too light."}, "notes": ["A carrier's mass is the harmonic mean over directions.", "The distance to the next band is the least at one k-point, among the states within 0.1 eV of the edge.", "Spin–orbit coupling on its heavy atoms can change the masses markedly.", "The remaining notes are on the crystal's structure and ground state.", "A real form can lie above another if it is made at high pressure or temperature. DFT can also misrank two forms, as r²SCAN puts rutile above anatase, and hcp Co above bcc.", "The gap in r²SCAN+rVV10 is typically 20 to 30% too narrow, by our tests.", "With spin–orbit coupling a gap in r²SCAN+rVV10 is usually too narrow, so it needn't be nearer the real one than the gap without."], "caution": "The crystal's structure or ground state is in some doubt; see the notes after the results.", "values": {"electron_mass_mₑ": 0.26, "electron_masses_by_direction_mₑ": {"in the ab plane": 0.24, "along c": 0.3}, "electron_density_of_states_mass_mₑ": 0.26, "effective_density_of_conduction_states_at_300_K_per_cm3": 3.2e+18, "conduction_bottom_at": "Γ", "distance_to_the_next_conduction_band_eV": 1.61, "hole_mass_mₑ": 0.67, "hole_masses_by_direction_mₑ": {"in the ab plane": 1.3, "along c": 0.34}, "hole_density_of_states_mass_mₑ": 0.76, "effective_density_of_valence_states_at_300_K_per_cm3": 1.7e+19, "valence_top_at": "Γ", "distance_to_the_next_valence_band_eV": 0.46}, "structure": {"cell": {"a": 6.056, "c": 7.795}, "sites": [["Rb", "2a", 0, 0, 0], ["Rb", "2c", "1/3", "2/3", 0.25], ["Te", "2d", "1/3", "2/3", 0.75]], "relaxed_in": "r²SCAN+rVV10", "starting_structure": "a calculated one from the Materials Project"}, "ground_state": {"method": "r²SCAN+rVV10", "program": "dft", "energy_above_hull_meV_per_atom": 10, "magnetic_order": "none"}, "notes_on_the_results": {"notes": ["The remaining notes are on the crystal's structure and ground state.", "The crystal lies 10 meV per atom above another structure of this formula, one from the Materials Project in space group Pnma."]}, "run_times": {"this_property": ["r²SCAN+rVV10 single point with band energies, 4 runs (6 atoms, 48 k-points): from 6 s (bands at 6 k-points) to 8 s (bands at 38 k-points) on 4 vCPUs (AMD EPYC), summing to 29 s.", "r²SCAN+rVV10 single point with band energies, 2 runs (6 atoms, 48 k-points, bands at 320 k-points): 7 to 9 s each on 16 vCPUs (AMD EPYC).", "BoltzTraP2, band interpolation and Boltzmann transport (6 atoms, 3 bands, 101 irreducible k-points): 9 s on 4 vCPUs (Intel Xeon).", "Together these used 6.8 vCPU-minutes."]}}